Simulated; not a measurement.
{"formula": "MoCo3Ga2", "space_group": "P4/mmm", "property": "Bader charges", "method": {"name": "r²SCAN, with Bader's analysis of the density", "program": "our DFT code", "known_error": "In our tests on over 100 crystals, our DFT code's and VASP's mean charges of an element differed by 0.01 e in the median, and by about 0.3 e at most, in perchlorates, where our DFT code's match a calculation with all the electrons."}, "notes": ["A Bader charge is not an oxidation state: in a salt it's usually smaller, and in an alloy it also counts how the atoms share the space.", "Our own script averages the atoms' charges, and gives any maximum of the density on a bond between two like atoms of a non-metal or metalloid to those atoms.", "Electrons between the atoms, as in an electride, count as an atom's unless the density has a maximum there.", "The remaining notes are on the crystal's structure and ground state.", "r²SCAN puts the magnetic metals Cr, Fe and Co too low in energy beside many of their compounds, so one that has been made can seem unstable, most of all where that element is among its competing phases.", "r²SCAN can give a metal moments that are too large, or that the real one lacks, and can choose the wrong order."], "structure": {"cell": {"a": 2.783, "c": 9.476}, "sites": [["Mo", "1a", 0, 0, 0], ["Co", "1d", 0.5, 0.5, 0.5], ["Co", "2h", 0.5, 0.5, 0.1813], ["Ga", "2g", 0, 0, 0.3425]], "relaxed_in": "r²SCAN", "starting_structure": "a calculated one from the Alexandria database"}, "values": {"mean_charges_e": {"Mo": 0.45, "Co": -0.33, "Ga": 0.27}, "mean_basin_volumes_Å3": {"Mo": 14.2, "Co": 12.0, "Ga": 11.6}}, "ground_state": {"method": "r²SCAN", "program": "our DFT code", "energy_above_hull_meV_per_atom": 49, "magnetic_order": "antiferromagnetic"}, "run_times": {"this_property": ["Our DFT code, r²SCAN single point with Bader charges (12 atoms, 784 k-points, spin-polarised): 30 s on 16 vCPUs (AMD EPYC)."]}}